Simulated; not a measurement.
{"formula": "CaTa2Ir2", "space_group": "I4/mmm", "property": "optical response and colour of a metal", "method": {"name": "r²SCAN", "program": "dft", "known_error": "In our tests on 21 metals, its reflectance near 633 nm missed the measured one by 4 percentage points in the median, but by 19 to 28 in copper, TiN and AuAl₂, and in an earlier test by 38 in VN."}, "notes": ["The spectrum is that of independent particles, without local fields or spin–orbit coupling. The free electrons' damping isn't calculated, but taken as 0.1 eV. The transitions between bands are smeared by 0.1 eV, and their lifetimes, which would smooth peaks and dips, are left out.", "A reflectance is a flat surface's at normal incidence, and the colour is that of its mirror reflection in daylight. They and ε are means over polarisations. The film is free-standing and has that mean ε, and the sunlight is AM1.5G. The sphere is far smaller than the wavelength, and a value for a range is a mean over photon energy. The dip is the lowest clear local minimum from 390 to 750 nm, and its place is only rough.", "The lowest plasmon is taken as the first energy at which ε₁ rises through zero with an ε₂ under 2, or under 5 if that zero is sharp. The strongest peak of energy loss can lie far higher. Over 8 eV ε₁ often grazes zero, so the plasmon can be many eV wide, and another zero could have counted. Its energy hasn't been tested against measurement."], "values": {"unscreened_plasma_energy_of_free_electrons_eV": 3.6, "polarisation_of_plasmon_and_onset": "none, as they are those of the mean ε", "lowest_plasmon_eV": 15.28, "interband_onset_eV": null, "reflectance_percent": {"450 nm": 39, "550 nm": 41, "633 nm": 42, "650 nm": 42}, "permittivity_at_633_nm": {"ε1": 4.0, "ε2": 13}, "dip_in_reflectance": {"wavelength_nm": 510, "reflectance_percent": 38}, "interband_ε2": {"0.5 eV": 28, "0.75 eV": 37, "1 eV": 37, "1.25 eV": 20, "1.5 eV": 14, "2 eV": 13, "3 eV": 12, "5 eV": 11}, "colour_CIELAB": {"L*": 70, "a*": 2, "b*": 1, "C*": 3}, "sunlight_absorbed_by_an_opaque_piece_percent": 51, "daylight_through_a_10_nm_film_percent": 35, "width_of_hyperbolic_range_eV": 0.0, "absorption_of_a_small_sphere_in_water_um2_per_um3": {"400 to 700 nm": 14, "700 to 1350 nm": 7.8}, "mean_interband_ε2_from_800_to_2500_nm": 28}, "structure": {"cell": {"a": 4.429, "c": 10.483}, "sites": [["Ca", "2a", 0, 0, 0], ["Ta", "4d", 0, 0.5, 0.25], ["Ir", "4e", 0, 0, 0.3754]], "relaxed_in": "r²SCAN", "starting_structure": "a calculated one from the Open Quantum Materials Database"}, "ground_state": {"method": "r²SCAN", "program": "dft", "energy_above_hull_meV_per_atom": 0, "magnetic_order": "none"}, "notes_on_the_results": {"notes": ["The mean ε₁ first rises through zero at 0.62 eV, but with an ε₂ of 39 that is too damped to count as a plasmon. The lowest zero that is sharp, or has little loss, is the plasmon at 15.28 eV.", "Up to 8 eV, the mean ε₂ of the transitions between bands has local peaks of 37 at 0.8 eV and 15 at 4.3 eV. It is already over 1 at 0.3 eV, the lowest energy that is looked at, so no onset is given. A clear window, in which it stays under 1 just above the plasmon, is looked for only where the plasmon lies under 5 eV.", "At 633 nm, by axis, ε is 6.0 + 10i across c and 0.09 + 19i along c. Depending on the polarisation, it reflects 37% across c and 53% along c, a contrast of 16 points.", "Between 0.5 and 5 eV, a small sphere of it in water absorbs with its most prominent peak at 3.32 eV, where its cross-section for each volume is 24 μm² per μm³ and ε is 0.03 + 8.2i for the polarisation that absorbs most. By 5 eV that cross-section has risen further, to 40. The sphere's plasmon needs ε₁ near −3.5 and a small ε₂.", "From 4.39 eV to 4.94 eV, ε₁ is negative for one polarisation and positive for another, and that is the widest of several such stretches. But to count as hyperbolic it has to be larger in size than ε₂ in both, and no such range is 0.05 eV wide. Within that stretch it comes nearest at 4.60 eV, where ε is 2.9 + 15i across c and −1.0 + 9.8i along c."]}, "run_times": {"this_property": ["r²SCAN single point with independent-particle optics (5 atoms, 600 k-points, 55 empty bands, k·p interpolation between the k-points): 5.0 min on 4 vCPUs (AMD EPYC)."]}}